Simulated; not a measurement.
{"formula": "AgTaS3", "space_group": "P2_1/m", "property": "effective masses", "method": {"name": "r²SCAN+rVV10 without spin–orbit coupling or phonons, as the bare bands' conductivity masses, averaged over each edge's carriers at 300 K", "program": "The DFT code and BoltzTraP2 26.3.1"}, "notes": ["The layers lie in the ab plane.", "A carrier's mass is the harmonic mean over directions.", "The distance to the next band is the least at one k-point, among the states within 0.1 eV of the edge.", "Spin–orbit coupling on its heavy atoms can change the masses markedly.", "Coordinates of k are in the reciprocal axes of the conventional cell.", "The remaining notes are on the crystal's structure and ground state.", "r²SCAN+rVV10 puts Cu's and Ag's filled d levels too high, so such a compound's gap is typically 0.6 to 1.1 eV too narrow, and can close."], "caution": "Some of these results are doubtful; see the notes after them.", "values": {"electron_mass_mₑ": 0.48, "electron_masses_by_direction_mₑ": {"along b": 0.31, "at 2° from a": 0.38, "at 2° from the normal to the ab plane": 2.9}, "electron_mass_within_layers_mₑ": 0.34, "electron_density_of_states_mass_mₑ": 0.82, "effective_density_of_conduction_states_at_300_K_per_cm3": 1.9e+19, "conduction_bottom_at": "zone-boundary point k = (0.5, 0, 0)", "distance_to_the_next_conduction_band_eV": 0.48, "hole_mass_mₑ": 0.35, "hole_masses_by_direction_mₑ": {"along b": 0.13, "at 18° from [10−1]": 2.0, "at 7° from [101]": 3.2}, "hole_mass_within_layers_mₑ": 0.24, "hole_density_of_states_mass_mₑ": 0.9, "effective_density_of_valence_states_at_300_K_per_cm3": 2.1e+19, "valence_top_at": "zone-boundary point k = (0.5, 0, 0)", "distance_to_the_next_valence_band_eV": 0.35}, "structure": {"cell": {"a": 7.079, "b": 3.269, "c": 8.549, "beta": 102.12}, "sites": [["Ag", "2e", 0.0254, 0.25, 0.1618], ["Ta", "2e", 0.4052, 0.25, 0.7669], ["S", "2e", 0.3644, 0.25, 0.3], ["S", "2e", 0.6771, 0.25, 0.0321], ["S", "2e", 0.811, 0.25, 0.3915]], "relaxed_in": "r²SCAN+rVV10", "starting_structure": "a calculated one from the Alexandria database"}, "ground_state": {"method": "r²SCAN+rVV10", "program": "dft", "energy_above_hull_meV_per_atom": 54, "magnetic_order": "none"}, "notes_on_the_results": {"notes": ["The gap of these bands, 0.33 eV, is well under HSE06's with spin–orbit coupling, 0.73, so a light band's mass is probably too light.", "The remaining notes are on the crystal's structure and ground state.", "The crystal's relaxation began in space group P-1 with 10 atoms in the primitive cell, and ended within 0.03 Å of the higher symmetry of space group P2_1/m.", "The crystal lies 54 meV per atom above another structure of this formula, a measured one (COD 1509528) in space group Cmcm."], "on_the_method": {"known_error": "These bands' gap is far from HSE06's, which our tests don't cover, and a light band's mass can then be off by a factor of two or more."}}, "run_times": {"this_property": ["r²SCAN+rVV10 single point with band energies, 6 runs (10 atoms, 120 k-points): from 5 s (bands at 1 k-point) to 25 s (bands at 320 k-points) on 16 vCPUs, summing to 70 s.", "BoltzTraP2, band interpolation and Boltzmann transport (10 atoms, 4 bands, 648 irreducible k-points): 9 s on 4 vCPUs (AMD EPYC).", "Together these used 19 vCPU-minutes."]}}